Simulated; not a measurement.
{"formula": "BaB4O6F2", "space_group": "Cc", "property": "Bader charges", "method": {"name": "r²SCAN, with Bader's analysis of the density", "program": "our DFT code", "known_error": "In our tests on over 100 crystals, our DFT code's and VASP's mean charges of an element differed by 0.01 e in the median, and by about 0.3 e at most, in perchlorates, where our DFT code's match a calculation with all the electrons."}, "notes": ["A Bader charge is not an oxidation state: in a salt it's usually smaller, and in an alloy it also counts how the atoms share the space.", "Our own script averages the atoms' charges, and gives any maximum of the density on a bond between two like atoms of a non-metal or metalloid to those atoms.", "The remaining notes are on the crystal's structure and ground state.", "The gap in r²SCAN is typically 20 to 30% too narrow, by our tests."], "caution": "The crystal's structure or ground state is in some doubt; see the notes after the results.", "structure": {"cell": {"a": 6.618, "b": 11.515, "c": 10.223, "beta": 98.55}, "sites": [["Ba", "4a", 0, 0.1942, 0], ["B", "4a", 0.0179, 0.4772, 0.5746], ["B", "4a", 0.0717, 0.265, 0.6437], ["B", "4a", 0.1705, 0.0656, 0.5904], ["B", "4a", 0.3251, 0.3953, 0.1388], ["O", "4a", -0.0206, -0.0259, 0.0989], ["O", "4a", 0.116, 0.3734, 0.5812], ["O", "4a", 0.1188, 0.4204, 0.0747], ["O", "4a", 0.2222, 0.179, 0.6064], ["O", "4a", 0.305, 0.0206, 0.0624], ["O", "4a", 0.3669, 0.2756, 0.1137], ["F", "4a", 0.1239, 0.2812, 0.7858], ["F", "4a", 0.3302, 0.4136, 0.2806]], "relaxed_in": "r²SCAN", "starting_structure": "a calculated one from the Open Quantum Materials Database"}, "values": {"mean_charges_e": {"Ba": 1.74, "B": 2.45, "O": -1.63, "F": -0.86}, "mean_basin_volumes_Å3": {"Ba": 25.5, "B": 1.4, "O": 15.9, "F": 16.4}}, "ground_state": {"method": "r²SCAN", "program": "our DFT code", "energy_above_hull_meV_per_atom": 27, "magnetic_order": "none"}, "notes_on_the_results": {"notes": ["The basins leave out 17% of the cell, where the density is under 0.001 electrons per bohr³.", "The remaining notes are on the crystal's structure and ground state.", "The crystal's relaxation moved far from the starting structure.", "The crystal lies 27 meV per atom above another structure of this formula, one from OQMD in space group P2_1/c."]}, "run_times": {"this_property": ["Our DFT code, r²SCAN single point with Bader charges (26 atoms, 120 k-points): 30 s on 16 vCPUs (AMD EPYC)."]}}